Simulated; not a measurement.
{"formula": "LiTlF4", "space_group": "I4_1/a", "property": "band gap", "method": {"name": "HSE06, without phonons or spin–orbit coupling, but for the values that name the coupling", "program": "dft"}, "notes": ["HSE06's band edges were sought on its k-mesh, at points where the ground state's bands lie at or near their edges, and where its own levels pointed to a narrower gap. So a place that symmetry doesn't fix is usually taken from those bands, and is only rough.", "The change that spin–orbit coupling makes to the gap is from HSE06 made self-consistent with it.", "Coordinates of k are in the reciprocal axes of the conventional cell."], "structure": {"origin_choice": 2, "cell": {"a": 5.149, "c": 10.648}, "sites": [["Li", "4a", 0, 0.25, 0.125], ["Tl", "4b", 0, 0.25, 0.625], ["F", "16f", 0.1682, 0.0263, 0.7932]], "relaxed_in": "r²SCAN", "starting_structure": "a calculated one, made by putting other elements into a structure from the Materials Project or the Crystallography Open Database and relaxing it with the learned potential PET-OMat"}, "values": {"band_gap_eV": 4.75, "gap_type": "indirect", "valence_top_at": "near k = (0.25, 0.28, 0)", "conduction_bottom_at": "Γ", "least_direct_gap_eV": 4.95, "least_direct_gap_at": "Γ", "band_gap_with_spin_orbit_eV": 4.74, "least_direct_gap_with_spin_orbit_eV": 4.93}, "ground_state": {"method": "r²SCAN", "program": "dft", "energy_above_hull_meV_per_atom": 0, "band_gap_eV": 3.42, "band_gap_with_spin_orbit_eV": 3.42, "magnetic_order": "none"}, "notes_on_the_results": {"on_the_method": {"known_error": "In our tests on ten ionic halides to which it gave 4 to 6 eV, HSE06 was 1.1 to 2.6 eV narrower than the measured band gap."}}, "run_times": {"this_property": ["HSE06 single point with band energies, 2 runs (12 atoms, 32 k-points): 10 s (bands at 4 k-points) and 19 s (bands at 2 k-points) on 16 vCPUs.", "HSE06+SOC single point with band energies (12 atoms, 32 k-points, bands at 2 k-points): 35 s on 16 vCPUs (AMD EPYC).", "Together these used 17 vCPU-minutes."]}}